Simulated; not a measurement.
{"formula": "RbNa2LiH4", "space_group": "Cmcm", "property": "relaxed structure and formation energy", "method": {"name": "r²SCAN", "program": "dft", "known_error": "On compounds other than oxides and halides in our tests, it missed measured formation enthalpies by 0.06 eV per atom and volumes by 1.6% on average. Its competing phases and elements may have used any of our builds. Put on one zero, their energies agreed within 0.13 meV per atom in nine of ten, but about one magnetic run in fifty ended in another state."}, "notes": ["A learned potential took the relaxation's first steps, and DFT finished it. No distortion of lower symmetry was looked for, except any that an order of spins or orbitals brings, so the crystal may be unstable against one.", "The hull is built from a list of measured and predicted phases of these elements, in the same method. Most of those were relaxed by a learned potential and then loosely by DFT, which in a few left the potential's cell as it was.", "The formation energy leaves out zero-point energy, which matters with so much hydrogen.", "A label such as H1 counts that element's sites, in the structure's order.", "The formation energy is relative to bcc Rb, bcc Na, bcc Li and H₂ molecules.", "Our list of phases has no other structure of this formula, so none was compared.", "The gap in r²SCAN is typically 20 to 30% too narrow, by our tests."], "structure": {"cell": {"a": 3.516, "b": 12.096, "c": 11.718}, "sites": [["Rb", "4c", 0, 0.0987, 0.25], ["Na", "8f", 0, 0.3642, 0.0441], ["Li", "4c", 0, 0.8281, 0.25], ["H", "4a", 0, 0, 0], ["H", "4c", 0, 0.4014, 0.25], ["H", "8f", 0, 0.2559, 0.6188]], "relaxed_in": "r²SCAN", "before_relaxation": {"source": "a calculated one from the Alexandria database", "space_group": "Cmcm", "cell": {"a": 3.515, "b": 12.068, "c": 11.695}, "sites": [["Rb", "4c", 0, 0.0993, 0.25], ["Na", "8f", 0, 0.3646, 0.0438], ["Li", "4c", 0, 0.8294, 0.25], ["H", "4a", 0, 0, 0], ["H", "4c", 0, 0.4025, 0.25], ["H", "8f", 0, 0.256, 0.6191]]}}, "values": {"formation_energy_eV_per_atom": -0.306, "energy_above_hull_meV_per_atom": 20, "cohesive_energy_eV_per_atom": 2.03, "band_gap_eV": 4.21, "gap_is_direct": false, "least_direct_gap_eV": 4.34, "density_g_per_cm3": 1.9, "volume_Å3_per_atom": 15.57, "magnetic_order": "none", "dimensions_of_bonding": 3, "is_polar": false, "nearest_neighbours_Å": {"Li–H": 1.84, "Na–H": 2.32, "Rb–H": 2.92}, "neighbours": {"Rb": "8 H (4 at 2.92, 2 at 2.96 and 2 at 3.16 Å)", "Na": "6 H at 2.32 to 2.46 Å [NaH₆ octahedron, angles 76 to 102°]", "Li": "4 H (2 at 1.84 and 2 at 1.97 Å) [LiH₄ tetrahedron, angles 104 to 126°]", "H1": "4 Na at 2.46 Å and 2 Rb at 3.16 Å", "H2": "2 Li at 1.97 Å (126° apart), 2 Na at 2.45 Å and 2 Rb at 2.96 Å", "H3": "1 Li at 1.84 Å, 3 Na (1 at 2.32 and 2 at 2.44 Å) and 2 Rb at 2.92 Å"}, "shortest_distances_of_other_pairs_Å": {"Na–Li": 3.02, "Rb–Li": 3.27, "Na–Na": 3.43, "Rb–Rb": 3.52, "Li–Li": 3.52, "Rb–Na": 3.89}, "lowest_mixture_of_other_formulas": [{"formula": "NaH", "space_group": "Fm-3m", "share_of_atoms": 0.5, "formation_energy_eV_per_atom": -0.288, "structure_is_from": "the Materials Project"}, {"formula": "LiH", "space_group": "Fm-3m", "share_of_atoms": 0.25, "formation_energy_eV_per_atom": -0.468, "structure_is_from": "the Materials Project"}, {"formula": "RbH", "space_group": "Fm-3m", "share_of_atoms": 0.25, "formation_energy_eV_per_atom": -0.257, "structure_is_from": "the Materials Project"}], "energy_above_that_mixture_meV_per_atom": 20}, "notes_on_the_results": {"notes": ["Through its 6 H, Na shares edges with 5 Na and 2 Li, and corners with 3 Na (Na–H–Na 159 to 180°) and 1 Li. Through its 4 H, Li shares edges with 4 Na, and corners with 2 Na and 2 Li (Li–H–Li 126°). That count leaves out Rb.", "No moments survive from a start with parallel spins.", "The band gap is indirect, from a point near k = (0.47, 0, 0) to Γ. The least direct gap lies at the zone-boundary point k = (0.5, 0.5, 0). Here k is in the reciprocal axes of the conventional cell."]}, "run_times": {"relaxation_and_ground_state": ["The learned potential PET-MAD, first guess at the structure, which DFT may not use (16 atoms): 14 s on 4 vCPUs (AMD EPYC).", "r²SCAN single point (16 atoms, 48 k-points, spin-polarised): 11 s on 4 vCPUs (Intel Xeon).", "r²SCAN relaxation (16 atoms, 48 k-points, 7 steps): 22 s on 4 vCPUs (Intel Xeon).", "r²SCAN relaxation (16 atoms, 180 k-points, 2 steps): 9 s on 16 vCPUs (Intel Xeon).", "r²SCAN single point with band energies (16 atoms, 48 k-points, bands at 71 k-points): 4 s on 16 vCPUs (AMD EPYC).", "r²SCAN single point with band energies (16 atoms, 48 k-points, bands at 19 k-points): 11 s on 4 vCPUs (Intel Xeon).", "Together these used 7.3 vCPU-minutes."]}}